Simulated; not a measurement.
{"formula": "CsLi2BrCl2", "space_group": "Cmcm", "property": "effective masses", "method": {"name": "r²SCAN+rVV10 without spin–orbit coupling or phonons, as the bare bands' conductivity masses, averaged over each edge's carriers at 300 K", "program": "The DFT code and BoltzTraP2 26.3.1", "known_error": "In our tests against HSE06 with spin–orbit coupling, r²SCAN's mean masses were 8% off for the electrons of 12 semiconductors and 13% off for the holes of nine, which were mostly too light."}, "notes": ["A carrier's mass is the harmonic mean over directions.", "The distance to the next band is the least at one k-point, among the states within 0.1 eV of the edge.", "The remaining notes are on the crystal's structure and ground state.", "The gap of a halide in r²SCAN+rVV10 is typically 25 to 35% too narrow, by our tests."], "values": {"electron_mass_mₑ": 0.43, "electron_masses_by_direction_mₑ": {"along a": 0.42, "along b": 0.43, "along c": 0.43}, "electron_density_of_states_mass_mₑ": 0.42, "effective_density_of_conduction_states_at_300_K_per_cm3": 6.9e+18, "conduction_bottom_at": "Γ", "distance_to_the_next_conduction_band_eV": 0.59, "hole_mass_mₑ": 2.4, "hole_masses_by_direction_mₑ": {"along b": 1.4, "along a": 2.9, "along c": 6.2}, "hole_density_of_states_mass_mₑ": 3.2, "effective_density_of_valence_states_at_300_K_per_cm3": 1.4e+20, "valence_top_at": "Γ", "distance_to_the_next_valence_band_eV": 0.07}, "structure": {"cell": {"a": 9.53, "b": 11.634, "c": 5.864}, "sites": [["Cs", "4c", 0, 0.1742, 0.25], ["Li", "8e", 0.3344, 0, 0], ["Br", "4c", 0, 0.615, 0.25], ["Cl", "8g", 0.2093, 0.892, 0.25]], "relaxed_in": "r²SCAN+rVV10", "starting_structure": "a calculated one from the Alexandria database"}, "ground_state": {"method": "r²SCAN+rVV10", "program": "dft", "energy_above_hull_meV_per_atom": 47, "magnetic_order": "none"}, "notes_on_the_results": {"notes": ["The remaining notes are on the crystal's structure and ground state.", "The crystal's relaxation began in space group P2_1/m with 12 atoms in the primitive cell, and ended within 0.03 Å of the higher symmetry of space group Cmcm."]}, "run_times": {"this_property": ["r²SCAN+rVV10 single point with band energies, 6 runs (12 atoms, 32 k-points): from 7 s (bands at 55 k-points) to 13 s (bands at 320 k-points) on 16 vCPUs, summing to 58 s.", "BoltzTraP2, band interpolation and Boltzmann transport (12 atoms, 7 bands, 612 irreducible k-points): 20 s on 4 vCPUs (AMD EPYC).", "Together these used 17 vCPU-minutes."]}}